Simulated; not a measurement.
{"material": "amorphous SiO₂/largely crystalline HfO₂ with an oxide layer of Ag, at 10.9×10¹⁴ cations/cm²", "family": "thinner and thicker dipole layers between amorphous silica and largely crystalline hafnia", "design": {"dopant": "Ag", "codopant": null, "share": 50, "cations": 12}, "added_cations_1e14_per_cm2": {"Ag": 10.88}, "method": "Learned potentials made this structure. NEP89 quenched the two films, and PET-MAD relaxed them, and then, with every mass set to 25 u, melted the middle of the stack at 5000 K, held it at 3200 K for 4.5 ps, cooled it to 1400 K in 9 ps and then to 100 K, and relaxed it. r²SCAN at 500 eV (PAW, Γ point, dipole correction) then relaxed it for up to 12 steps, towards 0.12 eV/Å. Atoms tagged 0 stayed where the potentials put them, and those tagged 2 moved as one body. The undoped stacks' and crystalline oxides' values were calculated beforehand in the DFT code, with the same PAW files. A threshold shift is the vacuum step of a blank, which is the same stack with a layer of HfO₂, less this stack's. The blank's layer has as many cations as this one. What HSE06 adds to the blank is taken from a blank with eight. No cell was tested for whether bonds still join the silica to the hafnia.", "check_against_measurements": "At this dose the method failed its check. With La, Al and Y, mean shifts from the blank were 0.37 V off, where predicting no shift gives 0.29, though the three came out in the measured order. From the stack with no layer, which wasn't the check's zero, they were 0.20 V off. The measured values were interpolated or scaled from other doses, and the other elements and quantities are unchecked at this one. No measured shift was compared for Ag.", "limits": "There is no silicon channel, gate metal or fixed charge, and the layer was put at the interface by hand. The potentials have no explicit long-range electrostatics. PET-MAD's energies favour large dipoles more than r²SCAN's do, so it probably exaggerates differences between layers. The slab's free faces can set its gap. The melt's height is fixed by an assumed volume for each oxide, which the added thickness mostly repeats.", "note": "This is one small glass. Its step scatters from glass to glass by 0.6 to 1.2 V, depending on the layer, so only the mean of many is a prediction. A state's shares are as the DFT code divides it among the atoms, and another division would give other shares.", "zero_of_the_shifts": "The blank only adds HfO₂ to HfO₂, which should shift nothing, yet its vacuum step lies 0.41 ± 0.05 V from that of the stack with no layer, for an unknown cause. So the zero of these shifts is unsure by about that much, and those from the blank were mostly more negative than the measured ones.", "threshold_shift_of_all_cells_V": {"mean": -1.134, "standard_error": 0.082, "cells": 111, "mean_from_the_stack_with_no_layer": -0.73}, "r2SCAN": {"vacuum_step_hafnia_less_silica_eV": 0.152, "slab_gap_eV": 1.493, "highest_filled_state_shares": {"Si": 0.01, "O": 0.44, "Hf": 0.02, "Ag": 0.53}, "lowest_empty_state_shares": {"Si": 0.03, "O": 0.38, "Hf": 0.02, "Ag": 0.57}, "threshold_shift_V": -2.123, "largest_force_left_eV_per_angstrom": 0.16, "dopants": {"Ag": {"effective_coordination_number": 3.01, "oxygen_bond_angstrom": 2.301, "share_of_its_oxygens_on_Si": 0.29, "share_of_its_oxygens_on_Hf": 0.79}}, "Si_O_Si_bridges": 44, "oxygens_on_one_Si": 8, "O_O_bonds": 0}, "structure_from_the_learned_potentials": {"cell_angstrom": [10.5, 10.5, 29.0], "elements": "Si O Si O O Si Si O Si O O O O Si O Si O O O O Si O Si O O Si Si Si O O O O Si O O Si O O O Si O O O Si O Si O O O O O O O Si Si O O O O O O O Si Si Si O Si O O Si O O O Hf O O O Hf Hf O Hf O O O O O O O O O O Hf O O O Hf O O O Hf O O O O O Hf O O O Hf O Hf O Hf Hf O Hf O O O O O Hf Hf O Hf Hf O O O Hf O Hf Hf O O Hf O O O Hf O Hf Hf O Ag O O Ag Ag Ag Ag Ag O Ag Ag Ag Ag O O Ag Ag", "tags": "000011000110111111111010000111101010110101001101010011001110000000001100122111212212122122211111112122112221221221221211122211112212211221222111111111111111111111", "positions_angstrom": [[4.75, 7.036, 8.391], [2.42, 5.132, 5.645], [0.911, 1.338, 5.91], [9.968, 1.146, 5.141], [8.173, 0.4, 11.71], [7.345, 5.648, 9.033], [4.015, 5.354, 6.022], [6.361, 6.863, 8.601], [9.177, 10.267, 5.574], [10.283, 7.903, 9.644], [5.528, 0.476, 11.57], [8.077, 5.046, 7.743], [2.704, 9.409, 18.194], [4.138, 0.776, 10.787], [6.603, 4.502, 9.935], [0.23, 7.864, 11.22], [1.253, 3.54, 12.376], [8.801, 4.165, 11.562], [4.49, 0.916, 9.196], [2.092, 8.909, 9.015], [1.613, 4.757, 9.119], [4.184, 5.686, 7.631], [2.917, 8.546, 10.34], [8.884, 2.545, 7.856], [4.571, 6.675, 5.234], [6.017, 2.934, 5.998], [1.333, 4.062, 6.238], [6.908, 1.187, 11.144], [1.875, 7.814, 11.366], [0.114, 4.618, 9.739], [3.353, 9.887, 11.082], [9.097, 10.41, 7.214], [9.375, 9.456, 17.434], [2.568, 8.235, 5.254], [3.728, 4.346, 12.687], [8.727, 3.839, 6.882], [10.084, 9.217, 11.75], [7.028, 1.207, 9.513], [7.56, 3.459, 5.793], [9.615, 5.324, 10.79], [10.188, 4.301, 6.245], [6.75, 2.654, 11.795], [1.618, 2.688, 5.404], [0.97, 7.788, 8.606], [1.701, 6.34, 8.729], [9.764, 0.303, 11.338], [4.386, 8.223, 7.33], [0.04, 1.056, 12.536], [6.209, 0.022, 7.249], [9.889, 0.72, 9.722], [0.701, 8.116, 7.072], [10.209, 9.089, 5.053], [2.682, 4.308, 10.24], [2.687, 3.528, 11.713], [6.171, 10.5, 5.619], [0.667, 1.459, 7.509], [8.482, 6.204, 10.019], [6.589, 5.238, 12.496], [4.135, 7.505, 9.876], [5.818, 1.536, 5.158], [7.659, 10.104, 5.044], [1.819, 3.884, 7.76], [4.148, 8.184, 5.708], [5.887, 1.155, 8.359], [1.2, 8.951, 5.768], [4.926, 4.071, 5.605], [9.696, 1.158, 8.1], [5.078, 9.391, 5.118], [8.636, 9.533, 15.947], [7.155, 4.176, 11.462], [1.77, 10.483, 5.779], [5.759, 2.565, 7.568], [8.323, 9.596, 18.624], [4.272, 2.469, 23.532], [0.272, 9.472, 21.944], [6.593, 4.299, 20.354], [0.996, 6.696, 15.04], [6.476, 9.367, 19.326], [6.938, 7.719, 22.429], [10.348, 0.273, 17.552], [4.275, 5.968, 23.531], [3.129, 0.72, 23.954], [1.644, 0.776, 20.217], [5.571, 7.717, 23.902], [1.5, 5.925, 18.039], [0.274, 5.971, 21.943], [5.523, 9.471, 21.945], [3.809, 7.518, 16.835], [0.32, 4.219, 23.898], [8.048, 2.469, 22.14], [8.051, 5.969, 22.138], [10.386, 6.296, 16.621], [7.061, 7.641, 20.308], [1.743, 2.445, 17.681], [4.281, 2.854, 19.048], [5.762, 6.174, 19.872], [10.322, 8.139, 17.48], [6.389, 4.204, 16.048], [8.379, 4.219, 23.951], [0.374, 5.846, 19.819], [5.52, 2.47, 21.945], [3.131, 7.72, 23.953], [2.781, 10.471, 15.752], [1.518, 7.481, 20.211], [0.269, 2.468, 21.941], [9.524, 2.468, 23.528], [3.128, 4.22, 23.956], [4.045, 5.665, 18.841], [5.57, 4.218, 23.901], [9.527, 9.468, 23.532], [6.781, 0.701, 20.309], [9.524, 5.968, 23.529], [0.322, 0.72, 23.901], [2.788, 3.98, 18.363], [1.687, 4.219, 22.428], [2.801, 9.47, 22.141], [4.348, 9.548, 16.72], [5.523, 5.968, 21.944], [3.488, 4.452, 16.538], [9.42, 5.45, 18.492], [1.545, 4.316, 20.159], [8.381, 0.721, 23.956], [4.274, 9.469, 23.53], [6.937, 0.719, 22.43], [6.539, 5.728, 18.059], [7.93, 4.431, 17.295], [7.026, 8.183, 15.728], [5.557, 9.447, 15.104], [2.798, 2.47, 22.143], [2.802, 5.968, 22.142], [6.093, 2.488, 19.652], [5.571, 0.721, 23.903], [1.687, 0.718, 22.426], [2.939, 7.485, 18.747], [8.442, 6.631, 16.044], [8.049, 9.47, 22.148], [1.689, 7.719, 22.427], [4.647, 8.001, 19.656], [8.38, 7.716, 23.955], [0.322, 7.72, 23.9], [6.937, 4.219, 22.427], [6.25, 8.423, 17.451], [4.992, 5.694, 16.671], [1.655, 0.598, 18.321], [5.758, 6.706, 15.089], [2.39, 5.585, 13.915], [3.315, 2.017, 11.395], [9.654, 4.277, 16.045], [1.733, 0.796, 14.008], [4.141, 7.867, 13.958], [10.123, 2.198, 16.451], [4.698, 6.165, 11.689], [9.57, 1.943, 20.023], [10.262, 6.429, 11.815], [7.938, 5.568, 14.164], [1.745, 8.657, 15.23], [0.103, 3.765, 14.117], [9.566, 0.114, 14.31], [7.66, 2.792, 18.381], [5.145, 0.112, 18.255], [3.928, 0.122, 20.288], [5.233, 3.87, 14.234]]}, "structure_after_r2SCAN": {"cell_angstrom": [10.5, 10.5, 29.0], "elements": "Si O Si O O Si Si O Si O O O O Si O Si O O O O Si O Si O O Si Si Si O O O O Si O O Si O O O Si O O O Si O Si O O O O O O O Si Si O O O O O O O Si Si Si O Si O O Si O O O Hf O O O Hf Hf O Hf O O O O O O O O O O Hf O O O Hf O O O Hf O O O O O Hf O O O Hf O Hf O Hf Hf O Hf O O O O O Hf Hf O Hf Hf O O O Hf O Hf Hf O O Hf O O O Hf O Hf Hf O Ag O O Ag Ag Ag Ag Ag O Ag Ag Ag Ag O O Ag Ag", "tags": "000011000110111111111010000111101010110101001101010011001110000000001100122111212212122122211111112122112221221221221211122211112212211221222111111111111111111111", "positions_angstrom": [[4.75, 7.036, 8.391], [2.42, 5.132, 5.645], [0.911, 1.338, 5.91], [9.968, 1.146, 5.141], [8.186, 0.359, 11.69], [7.336, 5.642, 9.033], [4.015, 5.354, 6.022], [6.361, 6.863, 8.601], [9.177, 10.267, 5.574], [10.309, 7.88, 9.67], [5.55, 0.436, 11.523], [8.077, 5.046, 7.743], [2.918, 10.328, 17.696], [4.16, 0.802, 10.762], [6.62, 4.491, 9.933], [0.26, 7.879, 11.253], [1.48, 3.583, 12.435], [8.833, 4.147, 11.49], [4.487, 0.873, 9.164], [2.085, 8.921, 9.017], [1.625, 4.786, 9.092], [4.184, 5.686, 7.631], [2.934, 8.554, 10.326], [8.884, 2.545, 7.856], [4.571, 6.675, 5.234], [6.017, 2.934, 5.998], [1.333, 4.062, 6.238], [6.932, 1.174, 11.137], [1.903, 7.808, 11.349], [0.132, 4.651, 9.715], [3.358, 9.906, 11.09], [9.097, 10.41, 7.214], [9.563, 10.408, 17.01], [2.568, 8.235, 5.254], [3.91, 4.54, 12.519], [8.727, 3.839, 6.882], [10.116, 9.239, 11.754], [7.026, 1.223, 9.505], [7.56, 3.459, 5.793], [9.61, 5.343, 10.747], [10.188, 4.301, 6.245], [6.778, 2.636, 11.79], [1.618, 2.688, 5.404], [0.97, 7.788, 8.606], [1.718, 6.354, 8.674], [9.778, 0.298, 11.249], [4.386, 8.223, 7.33], [0.198, 1.246, 12.112], [6.209, 0.022, 7.249], [9.832, 0.634, 9.636], [0.701, 8.116, 7.072], [10.209, 9.089, 5.053], [2.715, 4.374, 10.181], [2.882, 3.659, 11.65], [6.171, 10.5, 5.619], [0.667, 1.459, 7.509], [8.475, 6.23, 10.002], [6.678, 5.227, 12.505], [4.15, 7.527, 9.864], [5.818, 1.536, 5.158], [7.659, 10.104, 5.044], [1.819, 3.884, 7.76], [4.148, 8.184, 5.708], [5.887, 1.155, 8.359], [1.2, 8.951, 5.768], [4.926, 4.071, 5.605], [9.696, 1.158, 8.1], [5.078, 9.391, 5.118], [8.752, 10.636, 15.58], [7.18, 4.158, 11.459], [1.77, 10.483, 5.779], [5.759, 2.565, 7.568], [8.542, 10.444, 18.22], [4.433, 3.355, 22.886], [0.433, 10.359, 21.298], [6.727, 5.173, 19.65], [1.18, 7.682, 14.463], [6.661, 10.267, 18.798], [7.099, 8.605, 21.784], [10.551, 1.207, 17.137], [4.436, 6.854, 22.885], [3.29, 1.606, 23.308], [1.895, 1.732, 19.573], [5.732, 8.604, 23.256], [1.631, 6.852, 17.377], [0.435, 6.857, 21.298], [5.683, 10.358, 21.3], [3.993, 8.509, 16.185], [0.48, 5.105, 23.253], [8.209, 3.355, 21.495], [8.211, 6.856, 21.493], [10.483, 7.304, 15.967], [7.208, 8.505, 19.691], [1.827, 3.461, 17.005], [4.392, 3.785, 18.355], [5.897, 7.07, 19.239], [10.503, 9.094, 16.915], [6.548, 5.128, 15.594], [8.539, 5.106, 23.306], [0.534, 6.783, 19.189], [5.68, 3.357, 21.299], [3.291, 8.606, 23.307], [2.927, 11.587, 15.546], [1.708, 8.371, 19.582], [0.43, 3.354, 21.295], [9.685, 3.354, 22.883], [3.289, 5.106, 23.311], [4.222, 6.586, 18.131], [5.731, 5.104, 23.255], [9.687, 10.354, 22.886], [6.969, 1.6, 19.706], [9.684, 6.854, 22.883], [0.483, 1.606, 23.255], [2.913, 4.944, 17.702], [1.848, 5.106, 21.782], [2.961, 10.356, 21.496], [4.568, 10.541, 16.252], [5.683, 6.855, 21.298], [3.678, 5.431, 15.837], [9.512, 6.47, 17.931], [1.717, 5.244, 19.49], [8.541, 1.607, 23.31], [4.435, 10.356, 22.885], [7.098, 1.606, 21.785], [6.735, 6.818, 17.415], [8.053, 5.342, 16.902], [7.213, 9.316, 15.094], [5.673, 10.546, 14.564], [2.958, 3.356, 21.497], [2.962, 6.854, 21.496], [6.173, 3.322, 19.032], [5.731, 1.607, 23.257], [1.848, 1.605, 21.781], [3.092, 8.399, 18.099], [8.679, 7.851, 15.199], [8.21, 10.356, 21.502], [1.85, 8.606, 21.782], [4.821, 8.896, 18.997], [8.541, 8.603, 23.31], [0.482, 8.607, 23.254], [7.097, 5.106, 21.782], [6.449, 9.462, 16.836], [5.211, 6.683, 16.017], [1.921, 1.58, 17.671], [5.938, 7.738, 14.415], [2.659, 6.186, 13.784], [3.45, 2.12, 11.328], [9.672, 5.303, 15.581], [2.085, 2.319, 14.083], [4.296, 8.964, 13.392], [10.105, 3.157, 16.122], [4.939, 6.572, 12.086], [9.725, 3.038, 19.346], [10.275, 6.419, 11.801], [8.018, 6.403, 13.694], [1.885, 9.72, 14.771], [0.192, 4.566, 13.815], [10.014, 0.927, 14.059], [7.84, 3.608, 17.821], [5.368, 1.139, 17.742], [4.116, 1.071, 19.74], [5.22, 3.946, 14.245]]}, "run_times": ["melt and quench of 2 cells with the learned potential PET-MAD, 64 runs (162 atoms): 2,714 to 6,648 s each on 4 vCPUs (AMD EPYC, Intel Xeon).", "r²SCAN relaxation, 126 runs (162 atoms): 126 to 1,139 s each on 16 vCPUs (AMD EPYC, Intel Xeon).", "HSE06 single point, 3 runs (162 atoms): 479 to 527 s each on 16 vCPUs (AMD EPYC)."]}